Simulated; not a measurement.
{"formula": "OsGa3", "space_group": "P4_2/mnm", "property": "point defect", "of": {"defect": "Ge on Ga's site", "site": ["Ga", "8j", 0.3456, 0.3456, 0.266]}, "method": {"name": "r²SCAN supercell at one k-point, searched from several starting structures in PBEsol, corrected for its size, and set against HSE06's band edges", "program": "VASP 6.6.1, with our DFT code for the band edges and the permittivity, and pydefect 0.10.1 for the correction"}, "notes": ["Charges from +1 to −1 were calculated, in a supercell of 64 atoms whose images lie 11.4 Å apart. There, at one mean-value k-point, away from Γ, VASP relaxed twelve defect structures with PBEsol, and then, with r²SCAN, the best at each charge that the defect held. A relaxation stops, often at its first step in the second functional, once it is predicted to gain under 4 meV more in the first or 8 meV in the second, and that gain is counted. One that runs out of steps may have up to 50 meV left. The size correction (after Kumagai and Oba) uses a static permittivity of 27 to 31 by axis. Of two sites it is on the one that is lowest at a charge of +1, by 0.10 eV in PBEsol. Its other charges were started only there, and on another site its levels may differ.", "Only the nearest neighbours are listed, so longer bonds may be left out.", "The remaining notes are on the crystal's structure and ground state.", "In an intermetallic compound, boride, carbide or silicide of a transition metal, the gap in r²SCAN can be too wide as well as too narrow."], "caution": "Some of these results are doubtful; see the notes after them.", "values": {"host_band_gap_eV": 1.15, "stable_charges": [1, 0], "transition_levels": [{"charges": "+1/0", "above_valence_band_eV": 1.14, "below_conduction_band_eV": 0.01, "kind": "shallow donor"}], "formation_energy_with_fermi_level_at_valence_band_top_eV": {"+1": -0.52, "0": 0.62}, "formation_energy_with_fermi_level_in_mid_gap_eV": 0.06, "growth_for_these_energies": {"favours_the_defect": "most", "chemical_potentials_from_elements_at_0_K_eV": {"Ge": 0.0, "Ga": -0.34}, "in_equilibrium_with": ["elemental Ge", "solid OsGe₂ from the Materials Project"]}}, "structure": {"cell": {"a": 6.483, "c": 6.788}, "sites": [["Os", "4f", 0.161, 0.161, 0], ["Ga", "4c", 0, 0.5, 0], ["Ga", "8j", 0.3456, 0.3456, 0.266]], "relaxed_in": "r²SCAN", "starting_structure": "a calculated one from the Materials Project"}, "ground_state": {"method": "r²SCAN", "program": "our DFT code", "energy_above_hull_meV_per_atom": 0, "magnetic_order": "none"}, "notes_on_the_results": {"notes": ["Aligned by the mean electrostatic potential, HSE06's valence-band top lies 0.15 eV below r²SCAN's, and its conduction-band bottom 0.10 eV above r²SCAN's, whose gap is 0.89 eV with the supercell's settings. These values leave out spin–orbit coupling, which hardly changes the ground state's gap. Unless it is said below, a deep level stays put while those edges move, so its depth changes by that edge's shift.", "The level (+1/0) is shallow: no deeper state of its electron was found by a search that began in PBEsol, and a hydrogen-like model with a calculated band mass of 0.6 free-electron masses binds it by roughly 0.01 eV.", "At a charge of +1, it has 3 Os at 2.43 to 2.53 Å and 3 Ga at 2.85 to 2.95 Å, where Ga had 3 Os at 2.47 to 2.59 Å and 3 Ga at 2.83 to 2.92 Å.", "This method can miss carriers that trap themselves on low-spin Co in its oxides, so it may miss one on Os here, and a shallow level may in truth be deep. At a charge of −1 the extra electrons spread widely from each of the search's usual starting structures that settled in PBEsol, whose conduction band lies too low. A DX centre isn't ruled out.", "With the Fermi level at the valence-band top, the formation energy is 1.86 eV at a charge of −1. By these runs that charge is never stable, and in a larger cell the defect may not keep it.", "With the Fermi level less than 0.52 eV above the valence-band top its energy is below zero, so it would form until it had pushed the Fermi level back."], "on_the_method": {"known_error": "Twenty donors' levels were 0.15 eV from measured ones on average, but the seven deeper than 0.1 eV were 0.4 off and the worst 1.4; formation energies were 0.5 eV off for Schottky and Frenkel pairs, nearly all in halides, and a like calculation of neutral oxygen vacancies was 0.8 eV off."}}, "run_times": {"this_property": ["Our DFT code, r²SCAN single point (16 atoms, 36 k-points): 8 s on 4 vCPUs (AMD EPYC).", "Our DFT code, HSE06 single point with band energies (16 atoms, 54 k-points, bands at 4 k-points): 3.7 min on 16 vCPUs (Intel Xeon).", "Our DFT code, r²SCAN single point with band energies (16 atoms, 5×5×5 k-mesh, bands at 4 k-points): 21 s on 4 vCPUs (Intel Xeon).", "Our DFT code, r²SCAN DFPT Γ-point phonons, permittivity and Born charges with their ground state (16 atoms, 5×5×5 k-mesh, further k-points of its own for the field's response): 2.9 min on 16 vCPUs (Intel Xeon).", "pydefect, finite-size charge corrections, 11 runs: 1 to 3 s each on 4 vCPUs (AMD EPYC), summing to 21 s.", "Its runs, timed or not, include those on the perfect crystal, and any on an element, but not those behind its hull of competing phases."]}}